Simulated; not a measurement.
{"formula": "LaAgO", "space_group": "P4/nmm", "property": "band gap", "method": {"name": "HSE06, without phonons or spin–orbit coupling", "program": "dft", "known_error": "In our tests HSE06 closed several narrow gaps, of up to 0.3 eV, and an optical one of 0.75 eV. A zero can also be false where the real crystal has a lower symmetry."}, "notes": ["The calculation keeps the crystal's symmetry, so it could miss a gap that needs orbitals or charges to order, or atoms to pair.", "The remaining notes are on the crystal's structure and ground state.", "r²SCAN puts Cu's and Ag's filled d levels too high, so such a compound's gap is typically 0.8 to 1.5 eV too narrow, and can close."], "values": {"band_gap_eV": 0.0}, "structure": {"origin_choice": 2, "cell": {"a": 4.04, "c": 7.859}, "sites": [["Ag", "2c", 0.25, 0.25, 0.4346], ["La", "2c", 0.25, 0.25, 0.8433], ["O", "2a", 0.75, 0.25, 0]], "relaxed_in": "r²SCAN", "starting_structure": "a calculated one from the Alexandria database"}, "ground_state": {"method": "r²SCAN", "program": "dft", "energy_above_hull_meV_per_atom": 43, "band_gap_eV": 0.0, "magnetic_order": "none"}, "notes_on_the_results": {"notes": ["The valence and conduction bands overlap, by at least 0.20 eV."]}, "run_times": {"this_property": ["HSE06 single point with band energies (6 atoms, 128 k-points, bands at 6 k-points): 12 s on 16 vCPUs (AMD EPYC).", "HSE06 single point (6 atoms, 128 k-points): 11 s on 16 vCPUs (AMD EPYC).", "Together these used 6.1 vCPU-minutes."]}}